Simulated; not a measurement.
{"formula": "Ti3W", "space_group": "Fm-3m", "property": "surface energy and work function", "of": {"face": "(1 1 1)", "terminations": ["Ti, with Ti at 0.93 Å and W at 1.85 Å beneath it as cut", "Ti, with W at 0.93 Å beneath it as cut"]}, "method": {"name": "r²SCAN on a slab", "program": "dft", "known_error": "In our r²SCAN tests on four faces of Fe and Ni, work functions were 0.25 to 1.0 eV too low, and Fe's mean surface energy matched measurement; other magnets' are untested."}, "notes": ["Those differ slightly, which adds to the error of any difference between the runs, and can by itself fail a check.", "The slab was started in the crystal's magnetic order, and no other was tried at the face.", "The surface stress is rough: in our test on one face of a metal, it went from 0.8 to 1.9 N/m with the mesh and the thickness.", "The moments are sizes, for each element's outermost atoms, however deep those lie. Each is within a sphere whose radius is about 0.4 of its atom's shortest bond, so a change in that bond at the face changes the value by that alone.", "The cut breaks 39.2 Ti–Ti (2.78 to 3.21 Å) and 28.0 Ti–W (2.78 to 3.21 Å) bonds per nm², for the two new faces together.", "The slab's two sides differ, so its energy and stress are their means, and any pair of numbers is in the order of the terminations.", "The slab is bare and stoichiometric. A learned potential (PET-OMat) chose its cut and starting positions, from which r²SCAN relaxed it, with its middle held. A reconstruction may have been missed, and no other thickness was tried.", "The values leave out spin–orbit coupling.", "The remaining notes are on the crystal's structure and ground state.", "r²SCAN can give a metal moments that are too large, or that the real one lacks, and can choose the wrong order."], "structure": {"cell": {"a": 6.418}, "sites": [["Ti", "4a", 0, 0, 0], ["Ti", "8c", 0.25, 0.25, 0.25], ["W", "4b", 0.5, 0.5, 0.5]], "relaxed_in": "r²SCAN", "starting_structure": "an ordered model of a disordered alloy, made by putting other elements into a structure from the Materials Project or the Crystallography Open Database and relaxing it with the learned potential PET-OMat", "slab": {"atoms": 12, "thickness_A": 11.1, "surface_cell": {"a": 4.54, "b": 4.54, "gamma": 120.0}}}, "values": {"mean_surface_energy_J_per_m2": 2.2, "work_function_eV": [3.52, 3.6], "mean_tensile_surface_stress_averaged_over_directions_N_per_m": 1.7, "outer_atoms_move_out_from_slab_middle_A": [{"Ti": -0.18}, {"Ti": -0.13}], "moment_within_spheres_of_topmost_atoms_μB": [{"Ti": 1.26, "W": 0.69}, {"Ti": 1.14, "W": 0.15}], "their_moment_within_spheres_in_the_crystal_μB": [{"Ti": 0.98, "W": 0.42}, {"Ti": 0.5, "W": 0.42}]}, "ground_state": {"method": "r²SCAN", "program": "dft", "energy_above_hull_meV_per_atom": 81, "magnetic_order": "ferromagnetic"}, "notes_on_the_results": {"notes": ["Another cut of this face gives 2.24 J/m².", "The remaining notes are on the crystal's structure and ground state.", "Another structure of this formula, one from Alexandria in space group P2_1/m, lies 12 meV per atom below the crystal."]}, "run_times": {"this_property": ["The learned potential PET-OMat, first guess at the structure, which DFT may not use (4 atoms): 8 s on 4 vCPUs (Intel Xeon).", "The learned potential PET-OMat, screening and relaxations of candidate slabs, 3 runs (at most 96 atoms): from 25 s (1 face) to 71 s (8 faces) on 16 vCPUs (AMD EPYC), summing to 2.1 min.", "r²SCAN relaxation in a fixed cell, 4 runs (spin-polarised, cell with vacuum): from 26 s (16 atoms, 64 k-points, 5 steps) to 63 s (24 atoms, 40 k-points, 6 steps) on 16 vCPUs (AMD EPYC), summing to 2.6 min.", "r²SCAN single point, 4 runs (spin-polarised): from 27 s (12 atoms, 144 k-points, cell with vacuum) to 50 s (20 atoms, 108 k-points, cell with vacuum) on 16 vCPUs (AMD EPYC), summing to 2.6 min.", "r²SCAN single point, 3 runs (4 atoms, spin-polarised): from 43 s (3,024 k-points) to 78 s (3,132 k-points) on 4 vCPUs (AMD EPYC), summing to 2.8 min.", "r²SCAN single point (24 atoms, 84 k-points, spin-polarised, cell with vacuum): 2.2 min on 16 vCPUs (AMD EPYC).", "Together these used 2.7 vCPU-hours.", "These runs were for 4 cuts of its faces together."]}}